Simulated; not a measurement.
{"material": "Lu on InP(110)", "family": "semiconductors under one contact", "design": {"semiconductor": "InP", "face": "(110)", "contact": "Lu"}, "name": "Lu on InP(110)", "semiconductor": "InP", "semiconductor_face": "(110)", "contact": "Lu", "contact_structure": "hcp", "contact_space_group": "P6_3/mmc", "spin": "none, so any magnetic order is left out", "terminating_element": null, "segregated_element": null, "method": "Periodic cells of alternating semiconductor and contact, each with two interfaces and its own orientation of the contact, which takes the strain. The learned potential PET-MAD chose each cell's endings and arrangement. Our DFT code then relaxed all but the semiconductor's middle in r²SCAN (PAW, 480 eV). A barrier joins r²SCAN's Fermi level to the bulk's HSE06 band edges through the electrostatic potential in that middle, with spin–orbit coupling in the valence edge. It and the interface energy are means of the cell's two interfaces. The interface energy is against the bulk semiconductor and the strained contact, whose strain energy is the learned potential's, at the chemical potentials given, which are in the middle of any range that is left free, and against the pure element for any added atoms. That with no reservoir has each cell at the potentials that favour it least, of those that the two crystals allow. A relaxation has settled once its forces are under 0.12 eV/Å and the next step promises under 0.03 eV, or once they are under 0.35 eV/Å and two steps have gained under 0.03 eV.", "check_against_measurements": {"summary": "The calculated electron barriers were compared with 84 published values, for cleanly laid metals and a few silicides on 16 semiconductors, and their difference between two semiconductors under one contact was 0.42 eV off (root mean square), or 0.38 eV without two partly finished cases. Diamond, SiC, GaN and ZnO were then set aside, as their barriers had been 0.6 to 1.2 eV off in separate checks of changing the contact, and on the other eleven it was 0.30 eV off, against 0.58 eV for predicting none, with barriers that were 0.16 eV too low on average, and nearly 0.4 eV on ZnS, ZnTe and CdTe. The difference between two contacts on one III–V crystal was worse than predicting none, and so was that between two nitrides or other such compounds on Si or Ge. On Ge, counting a later comparison, six of the seven contacts that were calculated under 0.35 eV measure 0.49 to 0.60. The ordered alloys, InAs, GaSb, AlSb, AlP, BP, BAs, BeTe, CdSe, the polar faces of CdS, compound contacts on any of these but Si and Ge, hole barriers, interface energies and the effect of changing the face are unchecked.", "properties": {"electron barrier": {"bar": "missed, with an error in a change of 0.42 eV, against a bar of 0.40 and 1.50 for predicting no change, once two partly finished cases are counted", "least_change_taken_as_resolved": "0.45 eV"}}, "failed": {"a barrier's change between two contacts on one III–V crystal": "an error in a change of 0.22 eV, against a bar of 0.40 and 0.17 for predicting no change", "a barrier's change between two nitrides or other such compounds on Si or Ge": "an error in a change of 0.36 eV, against a bar of 0.40 and 0.26 for predicting no change"}}, "known_limit": "Where our DFT code holds a lanthanide's 4f shell in the core, it uses pslibrary's PAW files with an added f projector. That projector was set by agreement with VASP, so a repeat in VASP isn't wholly independent.", "notes": ["the 4f electrons of Lu are held in the core, as for a trivalent atom", "every interface is clean and at 0 K; the search lets the outer 3 to 4 Å of each crystal mix, which for a reactive metal can take up most or all of the contact, as that may be only 11 Å thick", "the search is short and can miss the lowest arrangement, and the barriers have no image lowering or band bending", "the k-mesh is shifted to leave out the zone's centre, so states at a band's very edge aren't sampled; a negative barrier means that the Fermi level lies in the band, and its size is rough", "VASP supplied the band edges' small steps from the k-mesh to the true extrema, and the spin–orbit shift"], "caution": "Some of these results are doubtful; see the notes after them.", "electron_barrier_eV": 0.26, "hole_barrier_eV": 1.07, "hse06_band_gap_eV": 1.34, "interface_energy_J_per_m2": -4.01, "interface_energy_with_no_reservoir_J_per_m2": -3.73, "values_are": "means over the cells", "cells_without_a_result": 0, "barrier_standard_error_eV": 0.14, "barrier_standard_error_is": "from the 0.14 eV by which such a contact's cells usually scatter", "chemical_potentials_against_the_elements_eV": {"In": -0.38, "P": -0.38, "Lu": 0.0}, "cells": [{"contact_face": "(10-10)", "contact_strains_percent": [2.8, -6.5], "area_angstrom2": 73.9, "formula": "In36Lu37P43", "electron_barrier_eV": 0.26, "hole_barrier_eV": 1.07, "interface_energy_J_per_m2": -4.01, "depth_of_the_deepest_atom_whose_bonding_differs_from_the_bulks_angstrom": 4.2, "k_mesh": [4, 4, 1], "largest_force_eV_per_angstrom": 0.051, "relaxation_settled": true, "thickest_mixed_layer_angstrom": 7.6, "contact_atoms": 37, "contact_atoms_over_3.6_angstrom_from_the_semiconductors": 2, "structure_from_the_learned_potential": {"lattice_angstrom": [[4.174, 5.904, 0.0], [-8.349, 5.904, 0.0], [2.778, -3.954, 38.958]], "species": ["Lu", "Lu", "Lu", "Lu", "P", "P", "P", "P", "Lu", "Lu", "Lu", "Lu", "Lu", "P", "P", "In", "P", "Lu", "In", "In", "Lu", "In", "Lu", "P", "In", "P", "In", "P", "P", "In", "P", "In", "In", "P", "In", "In", "In", "P", "P", "P", "In", "In", "In", "P", "P", "P", "In", "In", "In", "P", "P", "P", "In", "In", "In", "P", "P", "P", "In", "In", "In", "P", "P", "P", "In", "In", "In", "P", "P", "P", "P", "P", "In", "In", "In", "P", "Lu", "In", "In", "In", "P", "In", "In", "In", "Lu", "P", "Lu", "Lu", "P", "Lu", "Lu", "Lu", "P", "P", "Lu", "P", "Lu", "P", "Lu", "P", "Lu", "Lu", "Lu", "P", "Lu", "Lu", "Lu", "Lu", "Lu", "Lu", "Lu", "Lu", "Lu", "Lu", "Lu", "Lu"], "cartesian_positions_angstrom": [[-4.486, 4.383, -17.135], [-0.498, 1.356, -17.184], [-2.171, 7.41, -15.913], [1.617, 4.31, -17.149], [-2.574, 2.716, -16.049], [3.48, 5.16, -15.541], [1.061, 2.284, -15.282], [-4.23, 6.058, -14.891], [-0.704, 4.244, -14.76], [-5.024, 8.839, -14.14], [-6.792, 5.652, -14.274], [0.029, 9.294, -13.938], [2.331, 6.913, -13.834], [-0.343, 6.61, -13.659], [-2.54, 9.034, -13.278], [1.305, 4.258, -12.079], [-1.928, 3.584, -12.531], [-2.862, 6.335, -12.446], [-6.15, 7.297, -11.656], [3.691, 6.104, -11.233], [-6.143, 4.255, -10.913], [0.182, 7.01, -10.906], [-2.036, 3.22, -9.884], [-3.89, 5.148, -9.797], [-2.633, 7.56, -9.605], [0.179, 4.611, -9.538], [-6.205, 8.821, -9.266], [-4.099, 10.319, -9.323], [-2.059, 1.676, -7.476], [4.1, 5.968, -7.273], [-6.277, 7.341, -7.223], [0.155, 5.948, -7.286], [-4.212, 5.851, -7.283], [-2.06, 7.238, -7.167], [-2.087, 8.855, -5.218], [-6.262, 8.855, -5.218], [-2.087, 2.952, -5.218], [-4.174, 4.428, -5.218], [-4.174, 10.331, -5.218], [0.0, 4.428, -5.218], [-4.174, 5.904, -3.131], [-4.174, 11.807, -3.131], [0.0, 5.904, -3.131], [-2.087, 7.38, -3.131], [-6.262, 7.38, -3.131], [2.087, 7.38, -3.131], [-2.087, 8.855, -1.044], [-6.262, 8.855, -1.044], [-2.087, 2.952, -1.044], [-4.174, 4.428, -1.044], [-4.174, 10.331, -1.044], [0.0, 4.428, -1.044], [-4.174, 5.904, 1.044], [-8.349, 5.904, 1.044], [0.0, 5.904, 1.044], [-2.087, 7.38, 1.044], [-6.262, 7.38, 1.044], [2.087, 7.38, 1.044], [-2.087, 8.855, 3.131], [-6.262, 8.855, 3.131], [-2.087, 2.952, 3.131], [-4.174, 4.428, 3.131], [-4.174, 10.331, 3.131], [0.0, 4.428, 3.131], [-4.174, 5.904, 5.218], [-8.349, 5.904, 5.218], [0.0, 5.904, 5.218], [-2.087, 7.38, 5.218], [-6.262, 7.38, 5.218], [2.087, 7.38, 5.218], [-0.128, 4.325, 7.262], [-4.17, 10.357, 7.287], [-2.042, 8.918, 7.34], [-2.26, 2.722, 7.365], [-6.235, 8.729, 7.384], [-4.176, 4.64, 7.447], [-2.208, 5.168, 9.245], [-5.317, 6.895, 9.376], [0.945, 5.174, 9.468], [-7.986, 5.766, 9.483], [-1.854, 7.807, 9.795], [1.112, 7.924, 10.065], [-0.011, 2.538, 10.66], [-5.364, 9.684, 10.826], [-5.31, 4.134, 11.104], [-2.865, 4.879, 11.823], [-3.623, 7.523, 11.937], [-0.517, 6.125, 12.212], [1.972, 5.696, 12.853], [-3.76, 11.519, 12.978], [-1.945, 2.464, 13.037], [1.364, 3.134, 13.335], [-2.109, 9.177, 13.574], [-5.511, 6.783, 13.68], [-3.429, 4.985, 14.374], [-0.779, 4.787, 14.711], [-4.368, 8.701, 15.338], [-2.88, 2.494, 15.666], [-1.231, 7.512, 15.535], [-4.25, 11.411, 15.637], [1.554, 5.627, 15.618], [-5.949, 5.153, 15.924], [-0.139, 2.272, 16.125], [-3.658, 6.459, 16.756], [-1.588, 4.873, 17.583], [-5.879, 7.818, 18.106], [0.732, 7.83, 18.343], [-4.036, 11.079, 18.263], [-4.673, 4.88, 19.008], [-0.466, 2.456, 19.583], [-2.615, 8.028, 18.744], [1.347, 4.86, 19.019], [-2.81, 3.317, 21.605], [-6.964, 6.337, 20.93], [-0.821, 6.054, 21.065], [-5.132, 9.123, 20.924]]}, "structure_relaxed_in_r2scan": {"lattice_angstrom": [[4.174, 5.904, 0.0], [-8.349, 5.904, 0.0], [2.812, -3.883, 39.081]], "species": ["Lu", "Lu", "Lu", "Lu", "P", "P", "P", "P", "Lu", "Lu", "Lu", "Lu", "Lu", "P", "P", "In", "P", "Lu", "In", "In", "Lu", "In", "Lu", "P", "In", "P", "In", "P", "P", "In", "P", "In", "In", "P", "In", "In", "In", "P", "P", "P", "In", "In", "In", "P", "P", "P", "In", "In", "In", "P", "P", "P", "In", "In", "In", "P", "P", "P", "In", "In", "In", "P", "P", "P", "In", "In", "In", "P", "P", "P", "P", "P", "In", "In", "In", "P", "Lu", "In", "In", "In", "P", "In", "In", "In", "Lu", "P", "Lu", "Lu", "P", "Lu", "Lu", "Lu", "P", "P", "Lu", "P", "Lu", "P", "Lu", "P", "Lu", "Lu", "Lu", "P", "Lu", "Lu", "Lu", "Lu", "Lu", "Lu", "Lu", "Lu", "Lu", "Lu", "Lu", "Lu"], "cartesian_positions_angstrom": [[-4.444, 4.405, -17.129], [-0.524, 1.357, -17.181], [-2.221, 7.411, -16.006], [1.605, 4.298, -17.12], [-2.566, 2.712, -16.088], [3.484, 5.155, -15.549], [1.064, 2.268, -15.293], [-4.217, 6.033, -14.891], [-0.734, 4.244, -14.788], [-5.049, 8.837, -14.144], [-6.807, 5.698, -14.26], [0.026, 9.282, -13.981], [2.325, 6.914, -13.864], [-0.33, 6.591, -13.632], [-2.54, 9.018, -13.335], [1.234, 4.232, -12.131], [-1.968, 3.602, -12.539], [-2.89, 6.333, -12.464], [-6.134, 7.253, -11.688], [3.628, 6.16, -11.199], [-6.14, 4.222, -10.926], [0.235, 7.053, -10.93], [-2.017, 3.215, -9.845], [-3.884, 5.152, -9.791], [-2.667, 7.576, -9.628], [0.206, 4.633, -9.569], [-6.232, 8.764, -9.301], [-4.132, 10.31, -9.35], [-2.056, 1.671, -7.462], [4.109, 5.948, -7.294], [-6.271, 7.339, -7.215], [0.153, 5.948, -7.294], [-4.189, 5.866, -7.276], [-2.049, 7.268, -7.194], [-2.087, 8.855, -5.218], [-6.262, 8.855, -5.218], [-2.087, 2.952, -5.218], [-4.174, 4.428, -5.218], [-4.174, 10.331, -5.218], [0.0, 4.428, -5.218], [-4.174, 5.904, -3.131], [-4.174, 11.807, -3.131], [0.0, 5.904, -3.131], [-2.087, 7.38, -3.131], [-6.262, 7.38, -3.131], [2.087, 7.38, -3.131], [-2.087, 8.855, -1.044], [-6.262, 8.855, -1.044], [-2.087, 2.952, -1.044], [-4.174, 4.428, -1.044], [-4.174, 10.331, -1.044], [0.0, 4.428, -1.044], [-4.174, 5.904, 1.044], [-8.349, 5.904, 1.044], [0.0, 5.904, 1.044], [-2.087, 7.38, 1.044], [-6.262, 7.38, 1.044], [2.087, 7.38, 1.044], [-2.087, 8.855, 3.131], [-6.262, 8.855, 3.131], [-2.087, 2.952, 3.131], [-4.174, 4.428, 3.131], [-4.174, 10.331, 3.131], [0.0, 4.428, 3.131], [-4.174, 5.904, 5.218], [-8.349, 5.904, 5.218], [0.0, 5.904, 5.218], [-2.087, 7.38, 5.218], [-6.262, 7.38, 5.218], [2.087, 7.38, 5.218], [-0.119, 4.324, 7.286], [-4.185, 10.376, 7.303], [-2.058, 8.949, 7.327], [-2.229, 2.679, 7.4], [-6.215, 8.726, 7.394], [-4.189, 4.659, 7.483], [-2.137, 5.166, 9.206], [-5.243, 6.808, 9.292], [0.955, 5.129, 9.544], [-7.933, 5.771, 9.52], [-1.767, 7.789, 9.768], [1.103, 7.906, 10.07], [-0.032, 2.536, 10.681], [-5.314, 9.636, 10.801], [-5.307, 4.151, 11.047], [-2.871, 4.855, 11.799], [-3.626, 7.485, 11.91], [-0.535, 6.092, 12.213], [1.968, 5.658, 12.858], [-3.745, 11.498, 12.956], [-1.943, 2.423, 13.032], [1.383, 3.098, 13.326], [-2.093, 9.174, 13.558], [-5.492, 6.721, 13.679], [-3.471, 4.91, 14.348], [-0.812, 4.758, 14.676], [-4.33, 8.702, 15.291], [-2.917, 2.446, 15.608], [-1.26, 7.466, 15.493], [-4.259, 11.387, 15.61], [1.529, 5.599, 15.593], [-5.958, 5.111, 15.932], [-0.23, 2.268, 16.093], [-3.685, 6.447, 16.787], [-1.568, 4.905, 17.621], [-5.923, 7.896, 18.069], [0.7, 7.847, 18.255], [-3.986, 11.11, 18.257], [-4.656, 4.906, 19.069], [-0.485, 2.499, 19.618], [-2.642, 8.081, 18.758], [1.386, 4.975, 19.141], [-2.831, 3.402, 21.591], [-6.904, 6.372, 20.925], [-0.824, 6.206, 21.114], [-5.07, 9.18, 20.956]]}}], "notes_on_the_results": {"notes": ["in cell 1 the two interfaces together are rich in the semiconductor's anions, as the search could choose among a face's endings and add atoms; a real contact with fewer to draw on could have another barrier", "in its cell the two crystals have mixed, so the interface isn't abrupt: the barrier there is that of the mixed layer found, and not of the contact's own crystal and face, and the interface energy includes the heat of that reaction, as far as this thin cell and short search let it go", "the search could add or remove atoms at the chemical potentials given, as if from a reservoir, and the interface energy includes what that gained; had the two crystals been their only source, with pure elements left over, the same cells would give −3.73 J/m², or less if those elements reacted in turn"]}, "run_times": ["structure search with the learned potential PET-MAD, 3 runs (116 to 162 atoms): 506 to 752 s each on 16 vCPUs (AMD EPYC, Intel Xeon).", "r²SCAN relaxation in our DFT code (116 atoms): 465 s on 16 vCPUs (AMD EPYC).", "r²SCAN single point in our DFT code (116 atoms): 781 s on 16 vCPUs (AMD EPYC)."]}